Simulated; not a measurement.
{"formula": "HgAl2Se4", "space_group": "I-4", "property": "large polarons", "method": {"name": "r²SCAN, by Fröhlich's model and Feynman's solution of it, from the band masses, the Born charges and the vibrations at Γ", "program": "dft", "known_error": "In our tests on six simple semiconductors and halides, the electrons' coupling lay within 20% of the value that follows from measurements in five (listed by Devreese, arXiv:cond-mat/0004497) and was half of it in CuCl (whose measured phonon we took from memory), and holes, edges of d or f bands and compounds of Pb, Bi or Po weren't tested."}, "notes": ["Spin–orbit coupling is left out. Where an edge is made of the levels of Hg or Se, other than s levels, it can change that carrier's mass severalfold, and the other values change with the mass.", "Masses are in electron masses, at the polar phonons' energy from each band edge, and α is the Fröhlich coupling. The model leaves out short-range forces, which can trap a carrier whatever its α.", "Here k is in the reciprocal vectors of the cell that is given.", "The remaining notes are on the crystal's structure and ground state.", "The gap in r²SCAN is typically 20 to 30% too narrow, by our tests.", "With spin–orbit coupling a gap in r²SCAN is usually too narrow, so it needn't be nearer the real one than the gap without."], "caution": "The crystal's structure or ground state is in some doubt; see the notes after the results.", "structure": {"cell": {"a": 5.811, "c": 10.819}, "sites": [["Hg", "2a", 0, 0, 0], ["Al", "2b", 0, 0, 0.5], ["Al", "2c", 0, 0.5, 0.25], ["Se", "8g", 0.2279, 0.2307, 0.6377]], "relaxed_in": "r²SCAN", "starting_structure": "a measured one from the Crystallography Open Database"}, "values": {"electron_frohlich_coupling": 0.812, "electron_polaron_binding_meV": 17, "electron_polaron_mass_m_e": 0.23, "hole_frohlich_coupling": null, "hole_polaron_binding_meV": null, "hole_polaron_mass_m_e": null, "mean_longitudinal_polar_phonon_meV": 21}, "ground_state": {"method": "r²SCAN", "program": "dft", "energy_above_hull_meV_per_atom": 0, "magnetic_order": "none"}, "notes_on_the_results": {"notes": ["ε∞ is 6.36 and ε₀ is 11.0, and 1/ε∞ − 1/ε₀, as a mean over directions, is 0.0659. The longitudinal polar modes that screen most lie between 7 and 49 meV. One mean stands for them only roughly.", "Electrons, at Γ: the conductivity mass is 0.20, and α uses ⟨√m⟩² = 0.20. Summed over the polar modes, α is 0.81, and with a mean phonon of 21 meV the length √(ħ/2mω) is 30.0 Å. The polaron is bound by 17.5 meV, and its mass is 0.23.", "Holes, at Γ: the conductivity mass is 0.87, and α uses ⟨√m⟩² = 0.81, over 2 bands. Summed over the polar modes, α is 1.64, and with a mean phonon of 21 meV the length √(ħ/2mω) is 14.9 Å. The polaron is bound by 35.5 meV, and its mass is 1.2. With the band's anisotropy, the coupling is taken to add to the polaron's mass as α = 1.89 would in a round band. The bands' mixing, which is left out, would make the polaron heavier. By direction and band, the masses run from about 0.18 to 3.6 or more, so one mass stands for them only roughly. None of these numbers for the holes counts as a value, since in r²SCAN another valley at a point near k = (0.01, 0.25, 0.47), or a flat stretch of the band, lies within 0.05 eV of their edge, and the model leaves that out.", "The remaining notes are on the crystal's structure and ground state.", "Learned potentials relaxed some other structures of this formula and put them higher, and DFT didn't calculate them, so one may still be lower."]}, "run_times": {"this_property": ["r²SCAN DFPT Γ-point phonons, permittivity and Born charges with their ground state (7 atoms, 75 k-points, 7×7×7 k-mesh for the density and further k-points of its own for the field's response): 49 s on 16 vCPUs (AMD EPYC).", "r²SCAN single point with band energies, 4 runs (7 atoms, 4×4×4 k-mesh): from 9 s (bands at 15 k-points) to 15 s (bands at 49 k-points) on 4 vCPUs (AMD EPYC), summing to 43 s.", "Together these used 16 vCPU-minutes."]}}